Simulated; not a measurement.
{"formula": "TaTcRuSi", "space_group": "F-43m", "property": "band gap", "method": {"name": "HSE06, without phonons or spin–orbit coupling, but for the values that name the coupling", "program": "dft", "known_error": "In our tests HSE06 closed several narrow gaps, of up to 0.3 eV, and an optical one of 0.75 eV. A zero can also be false where the real crystal has a lower symmetry."}, "values": {"band_gap_eV": 0.0, "band_gap_with_spin_orbit_eV": 0.0}, "structure": {"cell": {"a": 6.103}, "sites": [["Ta", "4a", 0, 0, 0], ["Tc", "4c", 0.25, 0.25, 0.25], ["Ru", "4d", 0.75, 0.75, 0.75], ["Si", "4b", 0.5, 0.5, 0.5]], "relaxed_in": "r²SCAN", "starting_structure": "a calculated one from the Open Quantum Materials Database"}, "ground_state": {"method": "r²SCAN", "program": "dft", "energy_above_hull_meV_per_atom": 0, "band_gap_eV": 0.0, "band_gap_with_spin_orbit_eV": 0.0, "magnetic_order": "none"}, "notes_on_the_results": {"notes": ["The valence and conduction bands overlap, by at least 0.04 eV.", "When HSE06 is made self-consistent with spin–orbit coupling, any gap is still under 0.05 eV."]}, "run_times": {"this_property": ["HSE06 single point with band energies (4 atoms, 7×7×7 k-mesh, bands at 1 k-point): 17 s on 16 vCPUs (Intel Xeon).", "HSE06+SOC single point with band energies (4 atoms, 7×7×7 k-mesh, bands at 1 k-point): 79 s on 16 vCPUs (Intel Xeon).", "Together these used 26 vCPU-minutes."]}}